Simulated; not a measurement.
{"formula": "Sr2EuMoO6", "space_group": "C2/m", "property": "magnetic ground state among collinear orders", "method": {"name": "r²SCAN", "program": "dft", "known_error": "On compounds whose moments are Eu's in our tests, it told rightly whether a magnet has a net moment or is an antiferromagnet in 40 of 65, gave a net moment to 25 of the 51 antiferromagnets, and gave moments to all 6 that have no magnetic order. Its competing phases and elements may have used any of our builds. Put on one zero, their energies agreed within 0.13 meV per atom in nine of ten, but about one magnetic run in fifty ended in another state."}, "notes": ["The moments are spins alone, and a site's is that within a sphere whose radius is about 0.4 of its atom's shortest bond.", "The polarisation is averaged over about 0.1 eV.", "r²SCAN can make the volume of a compound of divalent Eu 5% too small. It also binds trivalent Eu too weakly, by about 0.6 eV for each Eu atom beyond its usual error, in our test against measurement.", "r²SCAN can choose the wrong magnetic order in a metal."], "caution": "Some of these results are doubtful; see the notes after them.", "structure": {"cell": {"a": 10.046, "b": 5.86, "c": 5.933, "beta": 124.38}, "sites": [["Sr", "4i", 0.2458, 0, 0.7287], ["Eu", "2a", 0, 0, 0], ["Mo", "2d", 0, 0.5, 0.5], ["O", "4i", 0.2782, 0, 0.1811], ["O", "8j", 0.0559, 0.2674, 0.332]], "relaxed_in": "r²SCAN", "starting_structure": "a calculated one, made by putting other elements into a structure from the Materials Project or the Crystallography Open Database and relaxing it with the learned potential PET-OMat"}, "values": {"magnetic_order": "ferromagnetic", "kind_of_order_is_decided_in_this_method": true, "net_moment_μB_per_formula_unit": 7.0, "magnetisation_T": 0.57, "site_moments_μB": {"Eu": 6.29, "Mo": 0.3}, "spin_polarisation_at_fermi_level_percent": 100, "whole_band_gap_of_the_insulating_spin_eV": 3.07, "list_of_orders": [{"order": "parallel spins", "energy_meV_per_magnetic_atom": 0}, {"order": "spins opposed in all of the Eu–Eu pairs at 5.81 Å and 2/3 at 5.94 Å", "energy_meV_per_magnetic_atom": 33}, {"order": "spins opposed in 1/4 of the Eu–Eu pairs at 5.81 Å and 1/6 at 5.94 Å", "energy_meV_per_magnetic_atom": 34}, {"order": "spins opposed in half of the Eu–Eu pairs at 5.81 Å and 2/3 at 5.94 Å", "energy_meV_per_magnetic_atom": 39}]}, "ground_state": {"method": "r²SCAN", "program": "dft", "energy_above_hull_meV_per_atom": 12}, "notes_on_the_results": {"notes": ["By their coarse meshes of k-points, the list's energies can be several meV off.", "The crystal lies 12 meV per atom above another structure of this formula, one built by analogy with a form of Sr₂GdMoO₆, in space group P2_1/c.", "Its Eu has a moment of about 6 μB, which marks it as trivalent, or nearly so. The real trivalent ion has no moment in its ground state, since its orbital moment, which is left out here, cancels its spin. r²SCAN also puts its one empty majority-spin 4f level at or just above the Fermi level, which closes any real gap or makes it far too narrow.", "This is the lowest state found from seven collinear starts. The list's distances and energies, per Eu, are from rougher runs with fewer k-points, on the structure relaxed from parallel spins. With the two compared states relaxed and with the full k-points, the best other state of short period lies 30 meV per Eu higher. An order that turns over less often, as with two layers up and two down, or unevenly, as with one spin in four, lies closer to parallel spins, at +26 meV per Eu with the full k-points, but isn't counted as the best other state. The list leaves out further states, from +50 up.", "It is a half-metal, with its gap in the minority spin. r²SCAN puts europium's filled 4f states too high, which often closes a gap, and then makes its magnetic order and spin polarisation unreliable. In that functional the crystal's electrons nearly fill whole bands, so the real one may well be a semiconductor."]}}